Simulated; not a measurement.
{"formula": "C26H24CoN2O12", "space_group": "P-1", "property": "Bader charges", "method": {"name": "r²SCAN+rVV10, with Bader's analysis of the density", "program": "our DFT code", "known_error": "In our tests on over 100 crystals, our DFT code's and VASP's mean charges of an element differed by 0.01 e in the median, and by about 0.3 e at most, in perchlorates, where our DFT code's match a calculation with all the electrons."}, "notes": ["Sites are numbered by element in the order of the structure's list, and are given only where an element's atoms differ by 0.05 e or more.", "A Bader charge is not an oxidation state: in a salt it's usually smaller, and in an alloy it also counts how the atoms share the space.", "Our own script averages the atoms' charges, and gives any maximum of the density on a bond between two like atoms of a non-metal or metalloid to those atoms.", "The remaining notes are on the crystal's structure and ground state.", "Without a U, the gap in r²SCAN+rVV10 of a compound with moments on an open d shell can be several times too narrow.", "r²SCAN+rVV10 can choose the wrong magnetic order, or give one to a crystal that really has none."], "caution": "The crystal's structure or ground state is in some doubt; see the notes after the results.", "values": {"mean_charges_e": {"N": -1.33, "H": 0.32, "Co": 1.42, "C": 0.33, "O": -1.26}, "charges_of_unlike_sites_e": {"H1": 0.08, "H2": 0.09, "H3": 0.63, "H4": 0.09, "H5": 0.08, "H6": 0.66, "H7": 0.09, "H8": 0.08, "H9": 0.64, "H10": 0.64, "H11": 0.09, "H12": 0.64, "C1": 0.54, "C2": -0.02, "C3": -0.01, "C4": 1.73, "C5": -0.03, "C6": 0.0, "C7": -0.01, "C8": -0.01, "C9": 0.54, "C10": -0.01, "C11": -0.02, "C12": 1.67, "C13": -0.01}, "mean_basin_volumes_Å3": {"N": 13.2, "H": 4.2, "Co": 9.1, "C": 9.6, "O": 16.8}}, "structure": {"cell": {"a": 6.699, "b": 8.358, "c": 11.18, "alpha": 86.4, "beta": 90.3, "gamma": 83.95}, "sites": [["N", "2i", 0.0943, 0.8009, 0.8995], ["H", "2i", 0.077, 0.5419, 0.1763], ["H", "2i", 0.1341, 0.3267, 0.036], ["H", "2i", 0.1993, 0.7792, 0.2162], ["H", "2i", 0.2025, 0.0362, 0.6198], ["H", "2i", 0.2457, 0.6114, 0.5004], ["H", "2i", 0.3045, 0.8594, 0.3592], ["H", "2i", 0.2917, 0.4088, 0.3502], ["H", "2i", 0.3329, 0.9071, 0.8242], ["H", "2i", 0.3071, 0.0493, 0.1381], ["H", "2i", 0.3462, 0.094, 0], ["H", "2i", 0.4052, 0.706, 0.6747], ["H", "2i", 0.4349, 0.7471, 0.2101], ["Co", "1a", 0, 0, 0], ["C", "2i", 0.0137, 0.3251, 0.1004], ["C", "2i", 0.0202, 0.5539, 0.8212], ["C", "2i", 0.1712, 0.5619, 0.736], ["C", "2i", 0.1892, 0.2133, 0.8087], ["C", "2i", 0.1935, 0.2756, 0.68], ["C", "2i", 0.2056, 0.4394, 0.6474], ["C", "2i", 0.2121, 0.1623, 0.5941], ["C", "2i", 0.2413, 0.485, 0.5277], ["C", "2i", 0.2431, 0.8069, 0.8203], ["C", "2i", 0.2507, 0.2089, 0.4752], ["C", "2i", 0.2649, 0.3713, 0.4426], ["C", "2i", 0.2846, 0.0871, 0.3844], ["C", "2i", 0.2841, 0.693, 0.7368], ["O", "2i", 0.037, 0.1457, 0.8438], ["O", "2i", 0.278, 0.9374, 0.4266], ["O", "2i", 0.2929, 0.0143, 0.0567], ["O", "2i", 0.3196, 0.737, 0.2632], ["O", "2i", 0.3197, 0.1259, 0.2793], ["O", "2i", 0.3419, 0.2251, 0.8715]], "relaxed_in": "r²SCAN+rVV10", "starting_structure": "a measured one from the Crystallography Open Database"}, "ground_state": {"method": "r²SCAN+rVV10", "program": "our DFT code", "energy_above_hull_meV_per_atom": 161, "magnetic_order": "ferromagnetic", "kind_of_order_is_decided_in_this_method": false}, "notes_on_the_results": {"notes": ["The basins leave out 6% of the cell, where the density is under 0.001 electrons per bohr³.", "The remaining notes are on the crystal's structure and ground state.", "Its volume ends 5% smaller than in the measured structure from which it began. The calculation leaves out thermal and zero-point expansion.", "The magnetic order is undecided, since the lowest states are too close to rank with confidence."]}, "run_times": {"this_property": ["Our DFT code, r²SCAN+rVV10 single point with Bader charges (65 atoms, 72 k-points, spin-polarised): 4.9 min on 16 vCPUs (AMD EPYC)."]}}